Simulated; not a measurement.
{"material": "amorphous Y₀.₇Ti₀.₃O₁.₄₁N₀.₁₆ on GaN", "family": "amorphous insulators on GaN and silicon carbide", "design": {"channel": "GaN", "host": "Y", "guest": "Ti", "share": 0.3, "nitrogen": 0.1}, "what": "one cell of amorphous Y₀.₇Ti₀.₃O₁.₄₁N₀.₁₆", "formula": "Ti12Y28N6O57", "method": "Quenched from the melt with the learned potential PET-MAD, which also gave the vibrations, and relaxed with its cell in r²SCAN (our DFT code). The gap with vibrations is from one snapshot, so its difference from the gap at rest is noisy. A gap is at Γ. It passes over one filled level for every 20 anions, and up to as many empty ones that are spread over fewer than ten atoms. The optical permittivity is from r²SCAN in VASP.", "check_against_measurements": {"summary": "Barriers for holes were compared with 18 photoemission values from three groups, mostly of simple oxides on GaN. A change of insulator within one group's values was 0.63 eV off, against 1.03 eV for predicting no change, but among the metal oxides alone it was hardly better than predicting no change. Barriers for electrons failed the same check (1.6 eV off, no better than no change), and oxynitrides, the interface's own dipole and the other properties are unchecked.", "properties": {"barrier for holes": {"bar": "missed, with an error in a change of 0.63 eV, where 0.5 was allowed and predicting no change gives 1.03", "least_change_taken_as_resolved": "0.65 eV"}}, "failed": {"barrier for electrons": "an error in a change of 1.63 eV, against a bar of 0.50 and 1.60 for predicting no change"}}, "known_limit": "Against 12 measured cases on GaN and SiC, ten of this method's conduction edges were within about 0.8 eV, as often high as low. MgO's was about 3 eV too low, and that of an oxide of Al and Ti 1.5 eV too high. So a change in the barrier for electrons between insulators was no better than predicting none.", "caveats": ["By our own rule, a cell is partly crystallised if its cations' strongest Bragg peak is over half a perfect crystal's. Glassy ones have 0.15 to 0.4 of it, and some lie between.", "The hybrid's gaps of these glasses can miss those of real films by about 2 eV either way. Silica's is 9.9 eV against a measured 8.9 (Afanas'ev and Stesmans, 2000), and MgO's barriers on GaN are 2.3 eV for holes and 0.1 for electrons, against a measured 1.2 and 2.8 (Supardan and colleagues, 2019)."], "quench_ps": 13.8, "partly_crystallised": false, "density_g_cm3": 4.578, "optical_permittivity_zz": 4.24, "gap_ev": {"r2scan": 3.365, "hse06": 4.4, "dielectric_dependent_pbe0": 5.035, "dielectric_dependent_pbe0_with_vibrations": 4.649}, "cations": {"Ti": {"anions_around": 5.083, "median_bond_angstrom": 1.916}, "Y": {"anions_around": 6.393, "median_bond_angstrom": 2.315}}, "largest_force_left_ev_angstrom": 0.054, "structure_from_learned_potential": {"lattice_angstrom": [[11.347, 0.0, 0.0], [0.0, 11.347, 0.0], [0.0, 0.0, 11.347]], "sites_fractional": [["O", 0.8084, 0.7797, 0.1233], ["Ti", 0.3557, 0.9224, 0.5481], ["Y", 0.8162, 0.8896, 0.5783], ["Ti", 0.6136, 0.5335, 0.1594], ["O", 0.238, 0.7681, 0.4498], ["O", 0.5195, 0.0864, 0.2806], ["O", 0.3536, 0.7466, 0.016], ["Ti", 0.4627, 0.6383, 0.9467], ["Ti", 0.013, 0.6584, 0.6054], ["Y", 0.271, 0.1138, 0.9726], ["O", 0.5743, 0.6862, 0.0805], ["O", 0.4362, 0.2681, 0.3613], ["Y", 0.8072, 0.4496, 0.3454], ["Y", 0.7163, 0.4417, 0.9266], ["O", 0.1451, 0.0258, 0.8654], ["O", 0.7999, 0.6344, 0.9299], ["O", 0.9799, 0.5256, 0.7097], ["O", 0.5746, 0.2844, 0.9085], ["Y", 0.0937, 0.6403, 0.3326], ["O", 0.544, 0.5027, 0.985], ["Y", 0.0863, 0.9265, 0.0889], ["Ti", 0.692, 0.7888, 0.0194], ["O", 0.5503, 0.7195, 0.8446], ["O", 0.2943, 0.9622, 0.1226], ["N", 0.744, 0.8472, 0.8707], ["Y", 0.4075, 0.3695, 0.9996], ["O", 0.7865, 0.0014, 0.2903], ["Y", 0.5487, 0.179, 0.5137], ["O", 0.4541, 0.8186, 0.239], ["Y", 0.2003, 0.6087, 0.0682], ["N", 0.4902, 0.2622, 0.6822], ["O", 0.6936, 0.5366, 0.7484], ["Y", 0.1091, 0.9396, 0.4442], ["N", 0.757, 0.4728, 0.127], ["O", 0.9261, 0.3416, 0.4835], ["O", 0.2795, 0.2828, 0.8621], ["O", 0.9842, 0.7847, 0.4771], ["Y", 0.359, 0.4411, 0.3085], ["O", 0.9069, 0.9871, 0.7381], ["O", 0.6326, 0.5679, 0.3115], ["N", 0.6661, 0.0727, 0.8207], ["Y", 0.0724, 0.0988, 0.6978], ["Y", 0.982, 0.6963, 0.855], ["O", 0.678, 0.2708, 0.3605], ["Y", 0.1216, 0.43, 0.8134], ["O", 0.0557, 0.7466, 0.17], ["Ti", 0.4244, 0.8696, 0.0932], ["O", 0.2003, 0.3276, 0.3572], ["O", 0.1994, 0.9551, 0.6271], ["Ti", 0.7208, 0.6906, 0.7697], ["O", 0.9722, 0.0521, 0.5237], ["N", 0.4164, 0.5941, 0.4491], ["Y", 0.8345, 0.1638, 0.4458], ["O", 0.0625, 0.5076, 0.1931], ["O", 0.6878, 0.0284, 0.5033], ["O", 0.7317, 0.7955, 0.4182], ["O", 0.2703, 0.4178, 0.1255], ["O", 0.9209, 0.2561, 0.2601], ["O", 0.4122, 0.9774, 0.9068], ["Y", 0.8334, 0.4034, 0.6466], ["O", 0.7851, 0.3103, 0.8136], ["O", 0.7183, 0.2407, 0.6034], ["O", 0.2926, 0.0055, 0.4128], ["O", 0.6537, 0.7828, 0.6482], ["O", 0.4153, 0.1896, 0.0881], ["Y", 0.9089, 0.5995, 0.1118], ["Y", 0.8817, 0.8223, 0.2968], ["Y", 0.8498, 0.1149, 0.1597], ["Y", 0.5652, 0.1055, 0.9949], ["O", 0.2802, 0.6295, 0.2521], ["O", 0.8702, 0.7251, 0.6905], ["Ti", 0.3708, 0.724, 0.3622], ["Y", 0.2307, 0.8621, 0.8036], ["O", 0.1589, 0.1509, 0.1267], ["Ti", 0.5716, 0.2436, 0.2462], ["O", 0.5136, 0.3963, 0.1855], ["Ti", 0.8135, 0.9945, 0.8646], ["O", 0.5901, 0.9176, 0.0658], ["O", 0.1168, 0.7913, 0.9475], ["Ti", 0.6471, 0.2289, 0.7633], ["Y", 0.2869, 0.6313, 0.6034], ["O", 0.2343, 0.2068, 0.6085], ["Y", 0.0967, 0.3213, 0.2003], ["N", 0.1237, 0.7119, 0.7036], ["O", 0.0256, 0.9611, 0.2691], ["O", 0.3276, 0.5458, 0.9131], ["O", 0.6759, 0.1907, 0.1261], ["O", 0.3732, 0.8024, 0.6801], ["O", 0.259, 0.4399, 0.6662], ["Y", 0.5406, 0.9092, 0.7609], ["O", 0.7538, 0.5181, 0.5137], ["O", 0.4598, 0.0191, 0.6121], ["O", 0.9054, 0.0139, 0.0032], ["Y", 0.6083, 0.9286, 0.3456], ["Y", 0.1148, 0.3543, 0.5309], ["Ti", 0.334, 0.2893, 0.7007], ["O", 0.0369, 0.2919, 0.7133], ["O", 0.471, 0.8319, 0.4601], ["O", 0.8972, 0.6186, 0.3074], ["Y", 0.3225, 0.123, 0.266], ["O", 0.1124, 0.5572, 0.5083], ["O", 0.0471, 0.543, 0.9561], ["Y", 0.6204, 0.6495, 0.4885]]}, "structure_after_r2scan": {"lattice_angstrom": [[11.183, -0.205, -0.452], [-0.205, 11.433, 0.279], [-0.452, 0.279, 11.546]], "sites_fractional": [["O", 0.8217, 0.783, 0.122], ["Ti", 0.352, 0.9322, 0.5481], ["Y", 0.8174, 0.8958, 0.5792], ["Ti", 0.6118, 0.531, 0.1582], ["O", 0.229, 0.7608, 0.4362], ["O", 0.5255, 0.0906, 0.2966], ["O", 0.3526, 0.7455, 0.0132], ["Ti", 0.4541, 0.6408, 0.9459], ["Ti", 0.005, 0.6599, 0.5999], ["Y", 0.2669, 0.1098, 0.9746], ["O", 0.578, 0.6889, 0.0798], ["O", 0.4174, 0.2632, 0.3546], ["Y", 0.7997, 0.4561, 0.3545], ["Y", 0.7027, 0.4531, 0.9164], ["O", 0.1492, 0.024, 0.8523], ["O", 0.8091, 0.6299, 0.9202], ["O", 0.9821, 0.5247, 0.7122], ["O", 0.5704, 0.2896, 0.9047], ["Y", 0.1133, 0.6039, 0.3267], ["O", 0.5385, 0.5063, 0.9882], ["Y", 0.0793, 0.895, 0.0838], ["Ti", 0.6867, 0.8049, 0.0309], ["O", 0.5318, 0.7213, 0.8417], ["O", 0.2834, 0.9543, 0.1126], ["N", 0.7276, 0.853, 0.8786], ["Y", 0.4049, 0.3661, 0.0078], ["O", 0.7891, 0.9874, 0.3051], ["Y", 0.5479, 0.1795, 0.5053], ["O", 0.4532, 0.8252, 0.2367], ["Y", 0.2042, 0.5993, 0.069], ["N", 0.4903, 0.2707, 0.6685], ["O", 0.6606, 0.5607, 0.7366], ["Y", 0.0981, 0.9396, 0.4408], ["N", 0.7533, 0.4778, 0.1328], ["O", 0.9239, 0.3385, 0.4769], ["O", 0.2856, 0.2791, 0.8607], ["O", 0.9677, 0.7948, 0.4896], ["Y", 0.3859, 0.4509, 0.3151], ["O", 0.8984, 0.9928, 0.7376], ["O", 0.6163, 0.5492, 0.3172], ["N", 0.6674, 0.0824, 0.8242], ["Y", 0.0724, 0.1006, 0.6878], ["Y", 0.988, 0.6714, 0.8439], ["O", 0.6798, 0.2763, 0.3597], ["Y", 0.1335, 0.4278, 0.8151], ["O", 0.0767, 0.7211, 0.1602], ["Ti", 0.4193, 0.8733, 0.0864], ["O", 0.1944, 0.4061, 0.3665], ["O", 0.1952, 0.9602, 0.6207], ["Ti", 0.717, 0.7033, 0.7739], ["O", 0.9693, 0.0473, 0.5212], ["N", 0.4208, 0.6069, 0.464], ["Y", 0.8358, 0.1611, 0.4327], ["O", 0.0536, 0.4926, 0.1779], ["O", 0.6889, 0.0325, 0.4996], ["O", 0.7186, 0.7823, 0.4266], ["O", 0.2795, 0.4194, 0.1323], ["O", 0.9512, 0.2172, 0.2738], ["O", 0.4155, 0.9774, 0.921], ["Y", 0.851, 0.3861, 0.6469], ["O", 0.7779, 0.3324, 0.8126], ["O", 0.7147, 0.2396, 0.6104], ["O", 0.2772, 0.0133, 0.4106], ["O", 0.6474, 0.8004, 0.6524], ["O", 0.4303, 0.1812, 0.0889], ["Y", 0.9102, 0.6017, 0.1072], ["Y", 0.867, 0.8005, 0.3119], ["Y", 0.8742, 0.0813, 0.1723], ["Y", 0.5736, 0.1106, 0.9916], ["O", 0.2966, 0.627, 0.2512], ["O", 0.8609, 0.7252, 0.6925], ["Ti", 0.3702, 0.731, 0.3666], ["Y", 0.2268, 0.8629, 0.7982], ["O", 0.1769, 0.1655, 0.1274], ["Ti", 0.5815, 0.2354, 0.2336], ["O", 0.5198, 0.3856, 0.1803], ["Ti", 0.8136, 0.997, 0.8629], ["O", 0.5978, 0.9248, 0.081], ["O", 0.112, 0.7858, 0.9367], ["Ti", 0.6435, 0.2378, 0.7588], ["Y", 0.285, 0.6397, 0.6037], ["O", 0.2294, 0.2168, 0.6081], ["Y", 0.1105, 0.3216, 0.2104], ["N", 0.1238, 0.7147, 0.6965], ["O", 0.0136, 0.9387, 0.255], ["O", 0.3164, 0.543, 0.9112], ["O", 0.6895, 0.1791, 0.1386], ["O", 0.3686, 0.8139, 0.6779], ["O", 0.265, 0.4444, 0.6689], ["Y", 0.5413, 0.9124, 0.7624], ["O", 0.7741, 0.5202, 0.5212], ["O", 0.4611, 0.029, 0.6131], ["O", 0.9092, 0.0116, 0.0016], ["Y", 0.6055, 0.9262, 0.3506], ["Y", 0.1172, 0.366, 0.5316], ["Ti", 0.3385, 0.2944, 0.7022], ["O", 0.0337, 0.2929, 0.7086], ["O", 0.4559, 0.8538, 0.4578], ["O", 0.9104, 0.613, 0.306], ["Y", 0.3297, 0.1105, 0.2581], ["O", 0.1009, 0.5654, 0.5162], ["O", 0.0576, 0.5247, 0.9495], ["Y", 0.6272, 0.6352, 0.5151]]}, "run_times": ["r²SCAN and HSE06 on the channel's crystal in our DFT code (4 atoms): 11 s on 16 vCPUs (Intel Xeon).", "melt, quench and vibrations of the glass with PET-MAD, 6 runs (103 atoms): 1,602 to 2,187 s each on 4 vCPUs (AMD EPYC).", "r²SCAN relaxation of the glass in our DFT code, 6 runs (103 atoms): 245 to 1,110 s each on 16 vCPUs (AMD EPYC, Intel Xeon).", "levels of the glass in our DFT code, once with HSE06 and twice with dielectric-dependent PBE0, 6 runs (103 atoms): 384 to 641 s each on 16 vCPUs (Intel Xeon).", "melt and quench of the insulator on the channel with PET-MAD, 10 runs (282 atoms): 990 to 2,743 s each on 16 vCPUs (AMD EPYC).", "r²SCAN relaxation of the stack in our DFT code, 10 runs (372 atoms): 400 to 1,207 s each on 16 vCPUs (AMD EPYC, Intel Xeon)."]}